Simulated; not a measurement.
{"series": "Permittivity and gap: perovskite SrTiO₃ with n times 2 Y for Sr and 1 Sr vacancy, in the lowest arrangement found, stress-free", "what_changes": "the share", "about": "These values are gathered from the members' own records, and the series may have further members that aren't given here. A pair of members is compared in the methods that have both. The methods disagree on it if two put it in opposite orders, each by more than any stated margin, and it's otherwise too close to tell if one is within that margin. Signs are counted likewise. A percentage is null where the mean size is within the margin. Agreement between methods doesn't show that they're right.", "quantities": [{"quantity": "1000 over the mean static permittivity", "methods_and_checks": [{"for": ["n = 0"], "about": "DFT in VASP at 0 K, in small ordered cells, from structures that the learned potential PET-MAD proposed. Each functional has its own relaxations. A ferroelectric cell's permittivity is that of one frozen domain. So a dopant or strain that makes it more polar can lower it here, and yet raise it at room temperature, by bringing the Curie point nearer. No such permittivity has a check against measurements. Of the checks against measurements that bear on such cells, r²SCAN+rVV10 passed 2 and missed 2, as the members' records say. Undoped SrTiO₃ is slightly ferroelectric here in r²SCAN+rVV10 and PBEsol, but not in the LDA, so a change that undoes this can raise its permittivity. The real crystal isn't polar even when cold, because of its ions' quantum motion, which is left out here."}, {"for": ["n = 1 in 8 formula units, Sr₅Y₂Ti₈O₂₄", "n = 1 in 4 formula units, SrY₂Ti₄O₁₂"], "about": "DFT in VASP at 0 K, in small ordered cells, from structures that the learned potential PET-MAD proposed. Each functional has its own relaxations. A ferroelectric cell's permittivity is that of one frozen domain. So a dopant or strain that makes it more polar can lower it here, and yet raise it at room temperature, by bringing the Curie point nearer. No such permittivity has a check against measurements. Of the checks against measurements that bear on such cells, r²SCAN+rVV10 passed 2 and missed 3, as the members' records say. It missed the check of changes with doping and alloying. A doped cell is one arrangement in one shape of cell, either of which can decide the sign of a change. Undoped SrTiO₃ is slightly ferroelectric here in r²SCAN+rVV10 and PBEsol, but not in the LDA, so a change that undoes this can raise its permittivity. The real crystal isn't polar even when cold, because of its ions' quantum motion, which is left out here."}], "members": [{"member": "n = 0", "note": "By formal charges, its ions' shifts give a polarisation in µC/cm² of 8.6 in r²SCAN+rVV10, 13.5 in PBEsol and 0 in the LDA. Its own record lists a doubt.", "r²SCAN+rVV10": 1.5, "PBEsol": 3.1, "LDA": 1.5}, {"member": "n = 1 in 8 formula units, Sr₅Y₂Ti₈O₂₄", "note": "By formal charges, its ions' shifts give a polarisation in µC/cm² of 40.3 in r²SCAN+rVV10, 42.7 in PBEsol and 37.8 in the LDA. Its own record lists a doubt.", "r²SCAN+rVV10": 16.7, "PBEsol": 16.5, "LDA": 17.0}, {"member": "n = 1 in 4 formula units, SrY₂Ti₄O₁₂", "note": "By formal charges, its ions' shifts give a polarisation in µC/cm² of 31.1 in r²SCAN+rVV10, 32.1 in PBEsol and 30.1 in the LDA. Its own record lists a doubt.", "r²SCAN+rVV10": 17.9, "PBEsol": 17.2, "LDA": 19.8}], "agreement": {"margin": 0.4, "all methods": {"on_each_member's_sign": {"agree": 3, "disagree": 0}, "on_each_pair's_order": {"agree": 3, "disagree": 0}}, "PBEsol against r²SCAN+rVV10": {"on_each_member's_sign": {"agree": 3, "disagree": 0}, "on_each_pair's_order": {"agree": 3, "disagree": 0}, "mean_difference": 0.233, "mean_absolute_difference_as_percent_of_the_mean_size": 6.9, "mean_absolute_difference_in_changes_between_members_as_percent_of_their_mean_size": 14.0}, "LDA against r²SCAN+rVV10": {"on_each_member's_sign": {"agree": 3, "disagree": 0}, "on_each_pair's_order": {"agree": 3, "disagree": 0}, "mean_difference": 0.733, "mean_absolute_difference_as_percent_of_the_mean_size": 6.1, "mean_absolute_difference_in_changes_between_members_as_percent_of_their_mean_size": 11.6}}}, {"quantity": "the permittivity between fields of ±1 MV/cm along the most polarisable axis", "methods_and_checks": [{"for": ["n = 0"], "about": "DFT in VASP at 0 K, in small ordered cells, from structures that the learned potential PET-MAD proposed. Each functional has its own relaxations. Of the checks against measurements that bear on such cells, r²SCAN+rVV10 passed none and missed 1, as the members' records say."}, {"for": ["n = 1 in 8 formula units, Sr₅Y₂Ti₈O₂₄", "n = 1 in 4 formula units, SrY₂Ti₄O₁₂"], "about": "DFT in VASP at 0 K, in small ordered cells, from structures that the learned potential PET-MAD proposed. Each functional has its own relaxations. Of the checks against measurements that bear on such cells, r²SCAN+rVV10 passed none and missed 1, as the members' records say. A doped cell is one arrangement in one shape of cell, either of which can decide the sign of a change."}], "members": [{"member": "n = 0", "note": "The field switches it in r²SCAN+rVV10 and PBEsol. Its own record lists a doubt.", "r²SCAN+rVV10": 239.0, "PBEsol": 267.0, "LDA": 195.0}, {"member": "n = 1 in 8 formula units, Sr₅Y₂Ti₈O₂₄", "note": "Its own record lists a doubt.", "r²SCAN+rVV10": 76.7, "PBEsol": 78.1, "LDA": 74.4}, {"member": "n = 1 in 4 formula units, SrY₂Ti₄O₁₂", "note": "Its own record lists a doubt.", "r²SCAN+rVV10": 79.8, "PBEsol": 82.8, "LDA": 65.8}], "agreement": {"margin": 5.8, "all methods": {"on_each_member's_sign": {"agree": 3, "disagree": 0}, "on_each_pair's_order": {"agree": 2, "disagree": 0, "too_close_to_tell": 1}}, "PBEsol against r²SCAN+rVV10": {"on_each_member's_sign": {"agree": 3, "disagree": 0}, "on_each_pair's_order": {"agree": 2, "disagree": 0, "too_close_to_tell": 1}, "mean_difference": 10.8, "mean_absolute_difference_as_percent_of_the_mean_size": 8.2, "mean_absolute_difference_in_changes_between_members_as_percent_of_their_mean_size": 16.4}, "LDA against r²SCAN+rVV10": {"on_each_member's_sign": {"agree": 3, "disagree": 0}, "on_each_pair's_order": {"agree": 2, "disagree": 0, "too_close_to_tell": 1}, "mean_difference": -20.1, "mean_absolute_difference_as_percent_of_the_mean_size": 15.2, "mean_absolute_difference_in_changes_between_members_as_percent_of_their_mean_size": 25.7}}}, {"quantity": "the gap, in eV", "methods_and_checks": [{"for": ["n = 0"], "about": "DFT in VASP at 0 K, in small ordered cells, from structures that the learned potential PET-MAD proposed. Each functional has its own relaxations, but for the hybrids and any G₀W₀, which are on the r²SCAN+rVV10 structures. Of the checks against measurements that bear on such cells, HSE06 passed 1 and missed none, as the members' records say."}, {"for": ["n = 1 in 8 formula units, Sr₅Y₂Ti₈O₂₄", "n = 1 in 4 formula units, SrY₂Ti₄O₁₂"], "about": "DFT in VASP at 0 K, in small ordered cells, from structures that the learned potential PET-MAD proposed. Each functional has its own relaxations, but for the hybrids and any G₀W₀, which are on the r²SCAN+rVV10 structures. Of the checks against measurements that bear on such cells, HSE06 passed 1 and missed none, as the members' records say. A doped cell is one arrangement in one shape of cell, either of which can decide the sign of a change."}], "members": [{"member": "n = 0", "note": "Its own record lists a doubt.", "r²SCAN+rVV10": 2.38, "PBEsol": 2.12, "LDA": 1.98, "HSE06": 3.49, "dielectric-dependent hybrid": 3.42}, {"member": "n = 1 in 8 formula units, Sr₅Y₂Ti₈O₂₄", "note": "Its own record lists a doubt.", "r²SCAN+rVV10": 2.32, "PBEsol": 1.93, "LDA": 1.89, "HSE06": 3.47, "dielectric-dependent hybrid": 3.51}, {"member": "n = 1 in 4 formula units, SrY₂Ti₄O₁₂", "note": "Its own record lists a doubt.", "r²SCAN+rVV10": 3.0, "PBEsol": 2.58, "LDA": 2.56, "HSE06": 4.19, "dielectric-dependent hybrid": 4.17}], "agreement": {"margin": 0.02, "all methods": {"on_each_member's_sign": {"agree": 3, "disagree": 0}, "on_each_pair's_order": {"agree": 2, "disagree": 1}}, "PBEsol against r²SCAN+rVV10": {"on_each_member's_sign": {"agree": 3, "disagree": 0}, "on_each_pair's_order": {"agree": 3, "disagree": 0}, "mean_difference": -0.357, "mean_absolute_difference_as_percent_of_the_mean_size": 13.9, "mean_absolute_difference_in_changes_between_members_as_percent_of_their_mean_size": 23.5}, "LDA against r²SCAN+rVV10": {"on_each_member's_sign": {"agree": 3, "disagree": 0}, "on_each_pair's_order": {"agree": 3, "disagree": 0}, "mean_difference": -0.423, "mean_absolute_difference_as_percent_of_the_mean_size": 16.5, "mean_absolute_difference_in_changes_between_members_as_percent_of_their_mean_size": 5.9}, "HSE06 against r²SCAN+rVV10": {"on_each_member's_sign": {"agree": 3, "disagree": 0}, "on_each_pair's_order": {"agree": 2, "disagree": 0, "too_close_to_tell": 1}, "mean_difference": 1.15, "mean_absolute_difference_as_percent_of_the_mean_size": 44.8, "mean_absolute_difference_in_changes_between_members_as_percent_of_their_mean_size": 11.8}, "dielectric-dependent hybrid against r²SCAN+rVV10": {"on_each_member's_sign": {"agree": 3, "disagree": 0}, "on_each_pair's_order": {"agree": 2, "disagree": 1}, "mean_difference": 1.13, "mean_absolute_difference_as_percent_of_the_mean_size": 44.2, "mean_absolute_difference_in_changes_between_members_as_percent_of_their_mean_size": 22.1}}}]}